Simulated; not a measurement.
{"step": "HCO* → CH* + O*", "face": "β-Mo₂N(001)", "about": "Part of a network of reactions for the thermal atomic layer deposition of Mo2N on itself. The slab was cut from the crystal at rev-vdW-DF2's lattice (a = 4.244, c = 7.987 Å), and is 10.3 Å thick, with its lowest 67% of atoms held and Mo and N outermost. In rev-vdW-DF2 it had the lowest surface energy of 12 endings with the film's own formula, of 8 low-index faces that aren't polar, each in its smallest cell. In rev-vdW-DF2's tests of this slab with Cl, CO and an adatom, a finer k-mesh than the energies' moved an energy of adsorption by up to 0.03 eV (1.3%), a wider cell (where the site was the same) by 0.01 eV (0.4%), and more held layers by 0.01 eV (0.6%), where the percentages are of those energies' mean size. In rev-vdW-DF2 3.5% of the bulk crystal's phonon modes are imaginary, down to 125i cm⁻¹, so it may distort, though this slab didn't. By that functional's static energies this ending would take up more N wherever the film is stable, so a lone fragment here binds to a face that would probably be partly covered. Vibrations are taken on a rigid slab, so by the reduced mass the stretch of a bond to one of its N, other than H's, can be a quarter or more too low. The film is taken to be this form of the crystal, though it may grow in another, or be amorphous.", "method": "Plane-wave PAW DFT in our DFT code. rev-vdW-DF2 made the structures and vibrations, from starts that learned potentials proposed, and r²SCAN+rVV10, optB88-vdW and RPBE are single points on those structures. optB88-vdW is close kin to rev-vdW-DF2, so their agreement shows little, and RPBE has no dispersion, so it binds large fragments too weakly. A star marks what is adsorbed. Each fragment is alone in its cell on a clean face, where a film that grows is crowded and rough. Energies are electronic, with no zero-point energy unless they say so. The slab is Mo72N36, with its lowest 72 atoms held, in a cell of 1.08 nm² by 25 Å, with a dipole correction. Its k-mesh is 2×2 shifted for structures and 3×3 shifted for energies, which are extrapolated from a Gaussian smearing of 0.2 eV. Each energy had a search for lower electronic states. rev-vdW-DF2's also tested for a magnet, and the other methods have spin only where it found one. Wavenumbers are with the slab held still, so by the reduced mass the stretch of a bond to one of its atoms is too low, by up to about half where that atom is much the lighter. Reactants and products are each at their lowest found, and apart, from runs that aren't among those timed here. Atoms count as bonded within 1.22 times the sum of their covalent radii plus 0.1 Å, and hollows of different stacking aren't told apart.", "search": "The learned potential PET-MAD began 18 scans and 40 guesses with the bonds half made, and refined the lowest, which it also tried at 24 other places. Another learned potential climbed from 32 copies of the lowest tops. DFT tried 2 of the lowest paths, and a lower one may exist. Moves between sites and conformers are taken to be faster than the step. One calculator jumped between all these structures, which is the likely cause of any warning on its trajectory's energy.", "known_errors": ["Against 15 barriers of small molecules on Ru, Rh, Ir and NiAl, derived from measurements (three are those of functionals that match molecular beams, one of them RPBE), the mean absolute error was 0.41 eV (46% of the mean size) in rev-vdW-DF2, 0.50 (55%) in r²SCAN+rVV10, 0.35 (39%) in optB88-vdW and 0.16 (18%) in RPBE. On average rev-vdW-DF2 put the 7 from the gas 0.56 eV (77%) too low, the 5 splittings on the surface 0.29 eV (31%) too low and the 3 recombinations 0.28 eV (22%) too high. In rev-vdW-DF2, 29 differences between them of over 0.2 eV (0.87 on average) were 58% off, and 86% had the right sign. So rev-vdW-DF2 missed our pass mark (0.2 eV and 25%, with differences under 50% off and 85% right in sign). RPBE met it. Trends between faces are barely tested. No measured case had a halogen, a precursor or a large ligand, or was on Mo or a silicide.", "A random 162 steps were searched again on PET-MAD alone, about three times as hard and from another seed. In rev-vdW-DF2 its top was over 0.1 eV lower (about 14% of a typical barrier) in 24, and that much higher in 11. Only 10 of the lower ones were converged saddles that lead to the products, and those were at most 0.5 eV lower.", "As a test of the program alone, VASP made r²SCAN+rVV10 single points on the same structures for 1099 steps of smaller fragments without spin. Its barriers differed from our DFT code's by a mean 0.004 eV (0.6% of their mean size), and by at most 0.03."], "outcome": "The top is a saddle that was converged on DFT's forces, with a negative curvature along its mode. DFT relaxations from its two sides gave the structures before and after it. Those could stop at 0.05 eV/Å, so either may be a shelf and no true minimum.", "top_above_the_reactants_eV": {"rev-vdW-DF2": 1.2, "r²SCAN+rVV10": 1.25, "optB88-vdW": 1.21, "RPBE": 1.04, "range": "0.21 eV, 18% of their mean size (0.05 eV without RPBE)"}, "reaction_energy_eV": {"rev-vdW-DF2": -0.97, "r²SCAN+rVV10": -0.98, "optB88-vdW": -0.98, "RPBE": -0.96, "range": "0.02 eV, 2% of their mean size (0.01 eV without RPBE)", "signs": "agree"}, "rates": {"about": "By transition-state theory, at kT/h over the highest in free energy of the top and the two sides, with no tunnelling, diffusion or count of equivalent paths. Where two fragments meet, a constant is per site, and is to be multiplied by both coverages. The adsorbate's atoms vibrate harmonically on a rigid slab, with imaginary modes and those under 50 cm⁻¹ raised to that, which understates the entropy of what is loosely bound.", "°C": [200, 300, 400], "forward": {"rev-vdW-DF2_zero_point_change_to_the_top_eV": -0.06, "rev-vdW-DF2_prefactor_over_the_top_at_300_°C_per_s": "1.2e+13", "log10_rate_constant_per_s": {"rev-vdW-DF2": [0.9, 3.1, 4.6], "r²SCAN+rVV10": [0.4, 2.6, 4.2], "optB88-vdW": [0.8, 3.0, 4.6], "RPBE": [2.5, 4.4, 5.8], "range": [2.1, 1.8, 1.6], "range_without_RPBE": [0.5, 0.5, 0.4]}}, "backward": {"rev-vdW-DF2_zero_point_change_to_the_top_eV": -0.01, "rev-vdW-DF2_prefactor_over_the_top_at_300_°C_per_s": "8.5e+12", "log10_rate_constant_per_s": {"rev-vdW-DF2": [-10.1, -6.1, -3.2], "r²SCAN+rVV10": [-10.8, -6.6, -3.7], "optB88-vdW": [-10.3, -6.2, -3.4], "RPBE": [-8.4, -4.6, -2.0], "range": [2.4, 2.0, 1.7], "range_without_RPBE": [0.7, 0.5, 0.5]}}}, "in_rev-vdW-DF2": {"apart": {"HCO*": "C to 2 Mo; O to 2 Mo", "CH*": "C to 4 Mo", "O*": "O to 3 Mo"}, "along_the_path": {"before": {"eV_against_the_top_on_the_structures_mesh": -0.74, "parting_C1–O3_Å": 1.3, "bonded": "C to 1 Mo; O to 1 Mo"}, "top": {"eV_against_the_top_on_the_structures_mesh": 0.0, "parting_C1–O3_Å": 1.74, "bonded": "C to 4 Mo; O to 1 Mo"}, "after": {"eV_against_the_top_on_the_structures_mesh": -2.19, "parting_C1–O3_Å": 3.69, "bonded": "C to 4 Mo; O to 3 Mo"}}, "at_the_top": {"bonds_to_the_slab_Å": {"C1–Mo(s)": [2.19, 2.26, 2.27, 2.52], "O3–Mo(s)": [1.86]}, "own_bonds_Å": {"C1–H2": 1.11, "C1–O3": 1.74}, "bader_charge_e": -1.3, "bader_charges_e": {"C1": -0.61, "H2": 0.08, "O3": -0.77}, "work_function_eV": {"clean": 4.15, "with_it": 4.35}, "d_band_centre_of_the_bonded_atoms_when_clean_eV": -0.3, "largest_move_of_a_slab_atom_Å": 0.2, "wavenumbers_cm-1": "511i 214 230 373 463 471 627 953 2875", "structure_Å": "C1 0.00 0.00 0.89; H2 0.36 0.34 1.89; O3 -1.11 -1.09 1.68; Mo(s) 1.56 1.56 -0.33; Mo(s) -1.37 -1.36 -0.15; Mo(s) 1.50 -1.26 -0.24; Mo(s) -1.25 1.51 -0.24"}}, "run_times": ["a search for a fragment's poses with the learned potential PET-MAD (111 atoms): 432 s on 16 vCPUs (Intel Xeon).", "a search for a step's saddles with the learned potential PET-MAD (111 atoms): 1,638 s on 16 vCPUs (Intel Xeon).", "rev-vdW-DF2 search for a saddle and its ends in our DFT code, with the learned potential PET-MAD choosing the steps (111 atoms): 1,181 s on 16 vCPUs (Intel Xeon).", "rev-vdW-DF2 relaxation of a slab in our DFT code (108 atoms): 56 s on 16 vCPUs (AMD EPYC).", "rev-vdW-DF2 single point on a slab in our DFT code, with a search for lower electronic states, 3 runs (108 to 111 atoms): 35 to 473 s each on 16 vCPUs (AMD EPYC, Intel Xeon).", "r²SCAN+rVV10 single point on a slab in our DFT code, with a search for lower electronic states, 2 runs (108 to 111 atoms): 251 to 332 s each on 16 vCPUs (AMD EPYC, Intel Xeon).", "optB88-vdW single point on a slab in our DFT code, with a search for lower electronic states, 2 runs (108 to 111 atoms): 143 to 247 s each on 16 vCPUs (AMD EPYC, Intel Xeon).", "RPBE single point on a slab in our DFT code, with a search for lower electronic states, 2 runs (108 to 111 atoms): 98 to 180 s each on 16 vCPUs (Intel Xeon).", "searches for saddles and their ends with a learned potential, and not DFT (111 atoms): 12 s on one shared H100.", "rev-vdW-DF2 force constants of an adsorbate by finite differences in our DFT code (111 atoms): 659 s on 16 vCPUs (AMD EPYC)."]}